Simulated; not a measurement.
{"guest": "Mo", "face": "Pd(100)", "about": "Mo in place of Pd, from the face inwards. That bears on whether it gathers at the face of a growing film of Pd, or is buried in it.", "method": "Plane-wave PAW DFT in VASP 6.6.1, with its usual datasets at 450 eV. rev-vdW-DF2 made the structures, from the proposals of the learned potential PET-MAD. RPBE, BEEF-vdW and r²SCAN+rVV10 are single points on those, with all lengths scaled to each one's own lattice. The face is an ideal one, in a small cell with no other defect, and energies are electronic unless they say otherwise. The slab is Pd48, 9.7 Å thick with its lowest 16 atoms held, in a cell of 0.61 nm² by 23.3 Å. Its k-mesh is 3×3 for structures and 5×5 for energies, which are extrapolated from a Gaussian smearing of 0.2 eV, and have a dipole correction. The slab's runs have no spin, and each state was tested for a magnet from one start in rev-vdW-DF2. Against rev-vdW-DF2's, lengths are +1.8% in RPBE, +1.8% in BEEF-vdW, -0.3% in r²SCAN+rVV10. The guest is counted from solid Mo, and the atom that it replaces from solid Pd.", "search": "One Pd atom was replaced in each of 3 of its planes. At each site, PET-MAD relaxed 32 starts up to 1.5 Å off the site, and DFT the lowest one or two that stayed within 2.4 Å of it and left the other atoms on theirs. Any structure in which whole planes of the film had slid was set aside, even if lower, since these values are for the unfaulted film. The guest may be lower between the atoms, on top of the face, or where a neighbour has filled the site, none of which is sought here, and nor is any barrier.", "known_errors": ["Our check against measurements, mostly quoted ones, had only lone atoms in pure metals, with no halogen and only two on a lattice site. It added the interstitials' zero-point energies. For the deepest H's energy against the enthalpy of solution in the bulk, in 14 cases (H), rev-vdW-DF2 was off by a mean 0.11 eV (24% of their mean size), and by 21% in the changes between them, which met our mark. The first figure is 42% in RPBE, 52% in BEEF-vdW and 23% in r²SCAN+rVV10. For the face's state against the deepest, beside the enthalpy of segregation, in 15 cases (C, S, Si and H), rev-vdW-DF2 was off by a mean 0.29 eV (23% of their mean size), and by 56% in the changes between them, which missed our mark. The first figure is 25% in RPBE, 25% in BEEF-vdW and 30% in r²SCAN+rVV10. Those on a lattice site were off by 0.70 eV (50%) and 0.75 eV (79%), against measurements that we had marked beforehand as weak.", "In random samples, the differences between a case's states and tops moved by a mean 0.01 eV (1% of their mean size) and at most 0.10 eV, in 174 cases, with two more k-points each way in rev-vdW-DF2. Lone atoms' formation energies then moved by a mean 0.01 eV (1% of their mean size) and at most 0.14 eV, in 171 cases. The Bader charges' grid wasn't tested.", "Our DFT code, a second code with its own datasets, differed on the energies between states and tops by a mean 0.02 eV (1% of their mean size) and at most 0.14 eV, in 122 cases, and in r²SCAN+rVV10 by a mean 0.02 eV (1% of their mean size) and at most 0.15 eV, in 122 cases. It didn't repeat the formation energies.", "On lattice sites, a larger slab moved those differences in rev-vdW-DF2 by a mean 0.11 eV (13% of their mean size) and at most 0.53 eV, in 18 cases, and the formation energies by a mean 0.09 eV (5% of their mean size) and at most 0.59 eV, in 20 cases.", "Between the atoms, a larger slab moved those differences in rev-vdW-DF2 by a mean 0.08 eV (4% of their mean size) and at most 0.37 eV, in 9 cases, and the formation energies by a mean 0.05 eV (4% of their mean size) and at most 0.20 eV, in 9 cases.", "With three times the starts, on the same potential, 1 of 119 states and 1 of 15 tops were new or over 0.05 eV lower."], "sites": [{"site_under_the_outermost_atoms_Å": 0.0, "the_guest_lies": "in the site", "formation_energy_eV": {"rev-vdW-DF2": -0.29, "RPBE": -0.17, "BEEF-vdW": -0.07, "r²SCAN+rVV10": -0.25, "range": "0.22 eV, 113% of their mean size", "signs": "agree"}, "energy_over_that_at_3.9_Å_eV": {"rev-vdW-DF2": 1.02, "RPBE": 0.98, "BEEF-vdW": 1.0, "r²SCAN+rVV10": 1.03, "range": "0.05 eV, 5% of their mean size", "signs": "agree"}, "in_rev-vdW-DF2": {"move_off_the_site_Å": 0.25, "height_over_the_clean_face's_outermost_atoms_Å": -0.25, "nearest_neighbours_Å": {"Pd": [2.58, 2.58, 2.58, 2.58, 2.6, 2.6, 2.6, 2.6]}, "bader_charge_e": 0.99, "largest_move_of_a_film_atom_Å": 0.21, "it_and_its_neighbours_Å": "Mo 0.00 0.00 -0.25; Pd -1.95 0.00 -1.93; Pd 0.00 -1.95 -1.93; Pd 1.95 0.00 -1.93; Pd 0.00 1.95 -1.93; Pd -1.82 -1.82 0.09; Pd 1.82 -1.82 0.09; Pd -1.82 1.82 0.09; Pd 1.82 1.82 0.09"}}, {"site_under_the_outermost_atoms_Å": 1.9, "the_guest_lies": "in the site", "formation_energy_eV": {"rev-vdW-DF2": -1.43, "RPBE": -1.27, "BEEF-vdW": -1.14, "r²SCAN+rVV10": -1.4, "range": "0.29 eV, 22% of their mean size", "signs": "agree"}, "energy_over_that_at_3.9_Å_eV": {"rev-vdW-DF2": -0.11, "RPBE": -0.11, "BEEF-vdW": -0.07, "r²SCAN+rVV10": -0.11, "range": "0.04 eV, of values near zero", "signs": "agree"}, "in_rev-vdW-DF2": {"move_off_the_site_Å": 0.05, "height_over_the_clean_face's_outermost_atoms_Å": -1.89, "nearest_neighbours_Å": {"Pd": [2.69, 2.69, 2.69, 2.69, 2.72, 2.72, 2.72, 2.72, 2.74, 2.74, 2.74, 2.74]}, "bader_charge_e": 1.11, "largest_move_of_a_film_atom_Å": 0.05, "it_and_its_neighbours_Å": "Mo 0.00 0.00 -1.89; Pd 0.00 1.92 -0.01; Pd -1.92 0.00 -0.01; Pd 1.92 0.00 -0.01; Pd 0.00 -1.92 -0.01; Pd 1.92 1.92 -1.92; Pd 1.92 -1.92 -1.92; Pd -1.92 -1.92 -1.92; Pd -1.92 1.92 -1.92; Pd 1.92 0.00 -3.85; Pd 0.00 -1.92 -3.85; Pd -1.92 0.00 -3.85; Pd 0.00 1.92 -3.85"}}, {"site_under_the_outermost_atoms_Å": 3.9, "the_guest_lies": "in the site", "formation_energy_eV": {"rev-vdW-DF2": -1.31, "RPBE": -1.16, "BEEF-vdW": -1.07, "r²SCAN+rVV10": -1.29, "range": "0.24 eV, 20% of their mean size", "signs": "agree"}, "in_rev-vdW-DF2": {"move_off_the_site_Å": 0.01, "height_over_the_clean_face's_outermost_atoms_Å": -3.87, "nearest_neighbours_Å": {"Pd": [2.71, 2.71, 2.71, 2.71, 2.71, 2.71, 2.72, 2.72, 2.73, 2.73, 2.73, 2.73]}, "bader_charge_e": 1.07, "largest_move_of_a_film_atom_Å": 0.05, "it_and_its_neighbours_Å": "Mo 0.00 0.00 -3.87; Pd 1.92 1.92 -3.89; Pd 1.92 -1.92 -3.88; Pd -1.92 1.92 -3.89; Pd -1.92 -1.92 -3.89; Pd 1.92 0.00 -1.96; Pd -1.92 0.00 -1.96; Pd 0.00 -1.92 -1.96; Pd 0.00 1.93 -1.96; Pd 1.92 0.00 -5.81; Pd -1.92 0.00 -5.81; Pd 0.00 1.92 -5.81; Pd 0.00 -1.93 -5.81"}}], "run_times": ["rev-vdW-DF2 single points on a crystal at several volumes in VASP, 2 runs (1 atoms): 353 to 374 s each on 16 vCPUs (AMD EPYC).", "RPBE single points on a crystal at several volumes in VASP, 2 runs (1 atoms): 25 s each on 16 vCPUs (AMD EPYC).", "BEEF-vdW single points on a crystal at several volumes in VASP, 2 runs (1 atoms): 225 to 420 s each on 16 vCPUs (AMD EPYC, Intel Xeon).", "r²SCAN+rVV10 single points on a crystal at several volumes in VASP, 2 runs (1 atoms): 84 to 94 s each on 16 vCPUs (AMD EPYC).", "a search with the learned potential PET-MAD, 4 runs (48 atoms): 35 to 59 s each on 16 vCPUs (AMD EPYC).", "rev-vdW-DF2 relaxation of a slab in VASP, with the learned potential PET-MAD choosing the steps, 5 runs (48 atoms): 292 to 585 s each on 16 vCPUs (AMD EPYC).", "rev-vdW-DF2 single point on a slab in VASP, with Bader's charges by critic2, 4 runs (48 atoms): 614 to 898 s each on 16 vCPUs (AMD EPYC).", "RPBE, BEEF-vdW and r²SCAN+rVV10 single points on a slab in VASP, 4 runs (48 atoms): 1,820 to 3,991 s each on 16 vCPUs (AMD EPYC).", "rev-vdW-DF2 test for spin in VASP, 4 runs (48 atoms): 825 to 1,107 s each on 16 vCPUs (AMD EPYC, Intel Xeon)."]}